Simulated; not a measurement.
{"material": "amorphous SiO₂/largely crystalline HfO₂ with an oxide layer of 75% Ti and 25% Ga", "family": "dipole layers between amorphous silica and largely crystalline hafnia", "design": {"dopant": "Ga", "codopant": "Ti", "share": 75}, "added_cations_1e14_per_cm2": {"Ga": 1.81, "Ti": 5.44}, "method": "Learned potentials made this structure. NEP89 quenched the two films, and PET-MAD relaxed them, and then, with every mass set to 25 u, melted the middle of the stack at 5000 K, held it at 3200 K for 4.5 ps, cooled it to 1400 K in 9 ps and then to 100 K, and relaxed it. r²SCAN at 500 eV (PAW, Γ point, dipole correction) then relaxed it for up to 12 steps, towards 0.12 eV/Å. Atoms tagged 0 stayed where the potentials put them, and those tagged 2 moved as one body. The undoped stacks' and crystalline oxides' values were calculated beforehand in the DFT code, with the same PAW files. A threshold shift is the vacuum step of a blank, which is the same stack with a layer of HfO₂, less this stack's.", "check_against_measurements": "This method missed its check: for six elements, differences between mean shifts were 0.32 V off, where 0.25 was allowed and predicting no change gives 0.44. That supports a large change's direction, and not its size. The other quantities are unchecked. No measured shift was compared for Ga. Measured with Ti alone, in other stacks: about +0.25 V for 1 nm of its oxide (Maeng et al., Applied Physics Letters 96, 082905, 2010).", "limits": "There is no silicon channel, gate metal or fixed charge, and the layer was put at the interface by hand. The potentials have no explicit long-range electrostatics. PET-MAD's energies favour large dipoles more than r²SCAN's do, so it probably exaggerates differences between layers. The slab's free faces can set its gap. The melt's height is fixed by an assumed volume for each oxide, which the added thickness mostly repeats.", "note": "This is one small glass. Its step scatters from glass to glass by 0.6 to 1.2 V, depending on the layer, so only the mean of many is a prediction. A state's shares are as the DFT code divides it among the atoms, and another division would give other shares.", "zero_of_the_shifts": "The blank only adds HfO₂ to HfO₂, which should shift nothing, yet its vacuum step lies 0.26 ± 0.05 V from that of the stack with no layer, for an unknown cause. So the zero of these shifts is unsure by about that much, and those from the blank were mostly more negative than the measured ones.", "threshold_shift_of_all_cells_V": {"mean": 0.003, "standard_error": 0.065, "cells": 126, "mean_from_the_stack_with_no_layer": 0.259}, "r2SCAN": {"vacuum_step_hafnia_less_silica_eV": -1.186, "slab_gap_eV": 2.714, "highest_filled_state_shares": {"Si": 0.0, "O": 0.95, "Hf": 0.05, "Ti": 0.0, "Ga": 0.0}, "lowest_empty_state_shares": {"Si": 0.0, "O": 0.22, "Hf": 0.03, "Ti": 0.73, "Ga": 0.02}, "threshold_shift_V": -0.206, "largest_force_left_eV_per_angstrom": 0.034, "dopants": {"Ga": {"effective_coordination_number": 3.88, "oxygen_bond_angstrom": 1.859, "share_of_its_oxygens_on_Si": 0.25, "share_of_its_oxygens_on_Hf": 0.75}, "Ti": {"effective_coordination_number": 4.23, "oxygen_bond_angstrom": 1.851, "share_of_its_oxygens_on_Si": 0.24, "share_of_its_oxygens_on_Hf": 0.57}}, "Si_O_Si_bridges": 44, "oxygens_on_one_Si": 8, "O_O_bonds": 0}, "structure_from_the_learned_potentials": {"cell_angstrom": [10.5, 10.5, 29.0], "elements": "Si O O O O O O O O O Si Si O Si O O O O O Si O O Si Si Si O O Si O O O O O Si Si Si Si O O O Si O Si O O Si O Si O O O O O O O Si Si O O Si O Si Si O O Si O O O O O Si Hf Hf O Hf Hf O O O Hf O Hf O O O O O O O O O O O Hf Hf O O O O O O O O O O O Hf O O O Hf O Hf Hf O Hf O O Hf O Hf Hf O O Hf O O Hf O O Hf Hf O Hf O O O Hf O Hf O O Hf Ti O O O O Ti O Ga O O Ti O O O O Ti Ti O O Ga Ti O O", "tags": "01001000000011111010000110011010001111010101011010101011001001100001111011121212221222222221112211222112122112121211121212221112211121211112122111111111111111111111111", "positions_angstrom": [[1.001, 0.464, 6.409], [0.105, 8.896, 10.345], [0.733, 9.462, 5.782], [10.414, 1.648, 6.067], [3.018, 7.708, 13.636], [9.079, 9.995, 8.746], [3.467, 5.588, 7.621], [7.79, 6.24, 5.421], [2.524, 7.428, 5.796], [0.857, 7.606, 7.734], [3.625, 1.691, 6.872], [9.263, 5.832, 6.004], [5.989, 3.652, 14.378], [4.406, 7.127, 12.999], [4.435, 1.391, 12.987], [8.974, 4.492, 11.922], [5.383, 8.263, 12.372], [1.061, 4.887, 7.97], [1.274, 0.248, 12.784], [0.24, 6.236, 8.364], [2.949, 3.075, 7.359], [9.174, 3.035, 8.1], [0.988, 7.881, 6.131], [9.008, 5.65, 10.743], [3.155, 4.88, 11.407], [4.939, 6.402, 5.473], [7.831, 2.153, 6.043], [1.044, 1.351, 11.649], [10.419, 6.004, 9.943], [4.55, 7.909, 7.553], [4.954, 1.764, 10.345], [6.599, 3.22, 8.1], [0.977, 0.293, 8.015], [2.572, 4.368, 8.233], [9.007, 2.845, 11.819], [0.072, 10.204, 9.306], [9.825, 8.4, 11.727], [7.215, 9.176, 10.62], [10.41, 6.859, 5.411], [4.084, 6.171, 11.728], [3.802, 6.824, 6.588], [8.189, 2.498, 10.427], [9.294, 2.764, 6.477], [7.984, 4.942, 9.66], [5.089, 1.95, 6.205], [5.702, 8.576, 10.833], [2.865, 4.454, 9.85], [7.906, 3.385, 9.078], [0.105, 2.606, 12.066], [3.947, 0.714, 8.106], [2.495, 1.794, 11.11], [9.305, 6.053, 7.628], [0.23, 0.897, 10.339], [6.349, 5.993, 7.583], [1.825, 5.192, 12.295], [3.995, 2.088, 11.596], [7.565, 9.588, 9.077], [6.233, 4.165, 5.646], [9.146, 9.657, 12.589], [6.339, 5.727, 5.976], [6.504, 0.295, 8.851], [4.976, 0.49, 9.34], [8.657, 0.341, 13.623], [2.498, 0.951, 5.961], [7.126, 8.416, 8.058], [6.422, 2.822, 6.514], [9.533, 4.225, 5.751], [8.766, 7.138, 11.412], [5.645, 7.256, 9.877], [4.049, 3.661, 12.014], [4.63, 9.66, 10.226], [5.906, 7.376, 8.288], [1.849, 3.414, 19.282], [8.902, 0.272, 19.009], [8.075, 0.861, 17.068], [8.807, 7.014, 23.16], [4.676, 8.58, 18.25], [1.803, 8.268, 21.576], [3.65, 9.37, 19.944], [1.806, 0.293, 21.771], [3.556, 9.68, 22.06], [5.305, 8.268, 21.578], [8.75, 3.744, 19.23], [0.059, 5.864, 23.584], [3.556, 3.057, 23.531], [8.806, 5.541, 21.774], [0.056, 8.304, 23.533], [5.304, 3.017, 21.574], [7.052, 3.056, 23.53], [7.055, 8.306, 23.535], [3.557, 0.617, 23.584], [6.603, 8.643, 17.504], [3.425, 4.503, 19.885], [2.628, 3.088, 17.384], [3.556, 4.429, 22.059], [0.056, 9.679, 22.062], [5.017, 2.824, 18.673], [5.104, 6.461, 14.308], [0.056, 3.056, 23.529], [7.055, 0.617, 23.589], [1.806, 3.019, 21.575], [7.235, 9.732, 19.905], [0.085, 4.311, 19.943], [3.556, 5.866, 23.587], [5.765, 6.951, 19.17], [8.805, 8.268, 21.578], [5.308, 0.292, 21.77], [9.75, 1.949, 16.624], [7.608, 1.875, 19.523], [5.305, 5.543, 21.771], [2.067, 6.101, 15.37], [7.055, 9.679, 22.064], [0.323, 3.585, 15.757], [1.807, 7.013, 23.158], [5.73, 1.43, 19.731], [10.032, 2.109, 18.659], [6.386, 10.31, 16.218], [8.805, 0.292, 21.775], [10.48, 10.04, 20.012], [5.306, 1.764, 23.158], [8.958, 8.866, 18.072], [8.806, 1.764, 23.159], [5.305, 7.014, 23.16], [7.054, 5.867, 23.584], [2.412, 1.341, 19.096], [3.033, 8.033, 15.736], [6.947, 4.464, 19.872], [0.056, 0.616, 23.585], [1.807, 1.766, 23.158], [5.453, 4.989, 16.987], [8.911, 6.166, 19.016], [3.442, 1.204, 17.152], [7.054, 4.43, 22.059], [0.99, 8.024, 18.418], [0.057, 4.429, 22.059], [3.65, 7.154, 17.386], [8.788, 3.798, 17.183], [5.09, 1.46, 15.864], [7.62, 7.786, 19.152], [1.808, 5.544, 21.768], [1.854, 9.906, 19.285], [3.552, 8.307, 23.53], [8.805, 3.018, 21.576], [5.214, 4.9, 18.933], [9.447, 5.276, 15.757], [4.703, 9.172, 15.879], [2.31, 1.044, 15.55], [10.026, 6.789, 16.634], [10.232, 5.618, 14.182], [1.976, 4.34, 16.098], [5.197, 0.25, 18.157], [0.16, 6.286, 18.429], [3.248, 3.655, 14.924], [9.846, 0.731, 14.775], [0.018, 8.727, 17.039], [0.454, 7.766, 12.692], [8.333, 1.782, 12.887], [0.133, 0.07, 17.372], [7.757, 5.678, 15.361], [4.576, 2.536, 14.422], [6.022, 5.214, 15.296], [2.83, 9.693, 17.5], [1.38, 5.029, 17.923], [1.145, 0.088, 14.559], [1.248, 6.393, 13.543], [1.135, 8.89, 15.429], [7.395, 10.344, 14.51]]}, "structure_after_r2SCAN": {"cell_angstrom": [10.5, 10.5, 29.0], "elements": "Si O O O O O O O O O Si Si O Si O O O O O Si O O Si Si Si O O Si O O O O O Si Si Si Si O O O Si O Si O O Si O Si O O O O O O O Si Si O O Si O Si Si O O Si O O O O O Si Hf Hf O Hf Hf O O O Hf O Hf O O O O O O O O O O O Hf Hf O O O O O O O O O O O Hf O O O Hf O Hf Hf O Hf O O Hf O Hf Hf O O Hf O O Hf O O Hf Hf O Hf O O O Hf O Hf O O Hf Ti O O O O Ti O Ga O O Ti O O O O Ti Ti O O Ga Ti O O", "tags": "01001000000011111010000110011010001111010101011010101011001001100001111011121212221222222221112211222112122112121211121212221112211121211112122111111111111111111111111", "positions_angstrom": [[1.001, 0.464, 6.409], [0.153, 8.85, 10.268], [0.733, 9.462, 5.782], [10.414, 1.648, 6.067], [3.062, 7.613, 13.584], [9.079, 9.995, 8.746], [3.467, 5.588, 7.621], [7.79, 6.24, 5.421], [2.524, 7.428, 5.796], [0.857, 7.606, 7.734], [3.625, 1.691, 6.872], [9.263, 5.832, 6.004], [6.135, 3.469, 14.214], [4.44, 7.055, 12.923], [4.423, 1.28, 12.854], [8.985, 4.452, 11.897], [5.392, 8.238, 12.355], [1.061, 4.887, 7.97], [1.346, 0.183, 12.658], [0.24, 6.236, 8.364], [2.949, 3.075, 7.359], [9.174, 3.035, 8.1], [0.988, 7.881, 6.131], [9.015, 5.618, 10.731], [3.199, 4.835, 11.365], [4.939, 6.402, 5.473], [7.831, 2.153, 6.043], [1.061, 1.334, 11.591], [10.428, 5.98, 9.94], [4.55, 7.909, 7.553], [4.964, 1.8, 10.272], [6.599, 3.22, 8.1], [0.977, 0.293, 8.015], [2.572, 4.368, 8.233], [9.025, 2.807, 11.788], [0.077, 10.186, 9.282], [9.876, 8.342, 11.643], [7.216, 9.18, 10.617], [10.41, 6.859, 5.411], [4.105, 6.143, 11.628], [3.802, 6.824, 6.588], [8.197, 2.473, 10.404], [9.294, 2.764, 6.477], [7.977, 4.935, 9.656], [5.089, 1.95, 6.205], [5.703, 8.588, 10.824], [2.89, 4.41, 9.828], [7.906, 3.385, 9.078], [0.121, 2.57, 12.057], [3.947, 0.714, 8.106], [2.486, 1.819, 11.022], [9.305, 6.053, 7.628], [0.199, 0.878, 10.319], [6.349, 5.993, 7.583], [1.868, 5.116, 12.247], [3.991, 2.068, 11.517], [7.565, 9.588, 9.077], [6.233, 4.165, 5.646], [9.198, 9.607, 12.465], [6.339, 5.727, 5.976], [6.504, 0.295, 8.851], [4.981, 0.49, 9.325], [8.677, 0.252, 13.503], [2.498, 0.951, 5.961], [7.126, 8.416, 8.058], [6.422, 2.822, 6.514], [9.533, 4.225, 5.751], [8.772, 7.114, 11.373], [5.649, 7.268, 9.873], [4.093, 3.623, 11.981], [4.631, 9.679, 10.235], [5.906, 7.376, 8.288], [1.858, 3.229, 19.082], [8.929, 0.109, 18.829], [8.134, 0.676, 16.897], [8.826, 6.832, 22.942], [4.755, 8.392, 18.125], [1.822, 8.086, 21.358], [3.675, 9.224, 19.748], [1.825, 0.112, 21.553], [3.574, 9.498, 21.842], [5.324, 8.086, 21.36], [8.771, 3.58, 19.022], [0.078, 5.682, 23.366], [3.574, 2.875, 23.313], [8.825, 5.36, 21.556], [0.075, 8.122, 23.315], [5.323, 2.836, 21.357], [7.07, 2.874, 23.312], [7.074, 8.124, 23.318], [3.576, 0.435, 23.366], [6.668, 8.454, 17.337], [3.439, 4.329, 19.675], [2.676, 2.934, 17.208], [3.575, 4.247, 21.842], [0.075, 9.497, 21.844], [5.027, 2.637, 18.472], [5.16, 6.282, 14.149], [0.075, 2.874, 23.311], [7.074, 0.435, 23.371], [1.825, 2.837, 21.357], [7.253, 9.566, 19.704], [0.106, 4.159, 19.737], [3.575, 5.684, 23.369], [5.839, 6.76, 19.004], [8.824, 8.086, 21.36], [5.326, 0.111, 21.552], [9.82, 1.775, 16.45], [7.626, 1.716, 19.311], [5.324, 5.361, 21.553], [2.118, 5.951, 15.257], [7.074, 9.497, 21.846], [0.377, 3.402, 15.543], [1.826, 6.832, 22.94], [5.76, 1.261, 19.535], [10.075, 1.946, 18.484], [6.421, 10.131, 16.07], [8.824, 0.11, 21.557], [10.511, 9.853, 19.808], [5.325, 1.582, 22.94], [9.004, 8.691, 17.916], [8.824, 1.582, 22.942], [5.324, 6.832, 22.942], [7.073, 5.685, 23.366], [2.424, 1.161, 18.886], [3.058, 7.894, 15.689], [6.962, 4.285, 19.653], [0.075, 0.435, 23.367], [1.826, 1.584, 22.94], [5.538, 4.801, 16.797], [8.943, 5.974, 18.802], [3.483, 1.05, 16.981], [7.073, 4.248, 21.842], [1.036, 7.837, 18.189], [0.076, 4.248, 21.841], [3.715, 6.959, 17.295], [8.833, 3.612, 16.973], [5.132, 1.274, 15.695], [7.676, 7.602, 18.979], [1.827, 5.362, 21.55], [1.872, 9.726, 19.069], [3.571, 8.125, 23.312], [8.824, 2.836, 21.358], [5.227, 4.734, 18.73], [9.486, 5.101, 15.588], [4.767, 8.955, 15.735], [2.29, 0.895, 15.438], [10.044, 6.624, 16.453], [10.297, 5.49, 14.04], [2.018, 4.162, 15.913], [5.241, 0.067, 17.967], [0.197, 6.107, 18.239], [3.369, 3.509, 14.793], [9.884, 0.575, 14.637], [0.017, 8.553, 16.848], [0.507, 7.709, 12.599], [8.352, 1.719, 12.834], [0.184, -0.113, 17.214], [7.82, 5.548, 15.158], [4.685, 2.402, 14.284], [6.099, 5.041, 15.109], [2.887, 9.501, 17.305], [1.378, 4.834, 17.713], [1.184, -0.088, 14.409], [1.291, 6.328, 13.464], [1.137, 8.716, 15.255], [7.413, 10.22, 14.354]]}, "run_times": ["melt and quench of 2 cells with the learned potential PET-MAD, 64 runs (167 atoms): 2,525 to 5,817 s each on 4 vCPUs (AMD EPYC, Intel Xeon).", "r²SCAN relaxation, 128 runs (167 atoms): 104 to 1,191 s each on 16 vCPUs (AMD EPYC, Intel Xeon).", "HSE06 single point, 4 runs (167 atoms): 773 to 1,158 s each on 16 vCPUs (Intel Xeon)."]}